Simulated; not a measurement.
{"formula": "Zr4RhCu", "space_group": "I422", "property": "Bader charges", "method": {"name": "r²SCAN, with Bader's analysis of the density", "program": "our DFT code", "known_error": "In our tests on over 100 crystals, our DFT code's and VASP's mean charges of an element differed by 0.01 e in the median, and by about 0.3 e at most, in perchlorates, where our DFT code's match a calculation with all the electrons."}, "notes": ["A Bader charge is not an oxidation state: in a salt it's usually smaller, and in an alloy it also counts how the atoms share the space.", "Our own script averages the atoms' charges, and gives any maximum of the density on a bond between two like atoms of a non-metal or metalloid to those atoms.", "Electrons between the atoms, as in an electride, count as an atom's unless the density has a maximum there."], "caution": "The crystal's structure or ground state is in some doubt; see the notes after the results.", "values": {"mean_charges_e": {"Zr": 0.78, "Rh": -1.87, "Cu": -1.27}, "mean_basin_volumes_Å3": {"Zr": 18.7, "Rh": 22.9, "Cu": 18.1}}, "structure": {"cell": {"a": 6.603, "c": 5.315}, "sites": [["Zr", "8j", 0.3383, 0.8383, 0.25], ["Rh", "2a", 0, 0, 0], ["Cu", "2b", 0, 0, 0.5]], "relaxed_in": "r²SCAN", "starting_structure": "a calculated one, made by putting other elements into a structure from the Materials Project or the Crystallography Open Database and relaxing it with the learned potential PET-OMat"}, "ground_state": {"method": "r²SCAN", "program": "our DFT code", "energy_above_hull_meV_per_atom": 12, "magnetic_order": "none"}, "notes_on_the_results": {"notes": ["The remaining notes are on the crystal's structure and ground state.", "The crystal lies 12 meV per atom above another structure of this formula, one from our own calculations in space group P4/nbm."]}, "run_times": {"this_property": ["Our DFT code, r²SCAN single point with Bader charges (6 atoms, 768 k-points): 22 s on 4 vCPUs (AMD EPYC)."]}}